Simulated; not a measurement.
{"formula": "Sc2PdGa3", "space_group": "Fmmm", "property": "plasma frequency and Fermi velocity", "method": {"name": "r²SCAN", "program": "The DFT code and BoltzTraP2 26.3.1", "known_error": "In our tests on 28 metals, its plasma frequencies missed the measured ones by 13% in the median and were mostly too high, most of all in the magnets Fe and FeSn, at 1.7 and 2.6 times the measured."}, "notes": ["BoltzTraP2 interpolated the bands from 3030 irreducible k-points. The sums over the Fermi surface are at 300 K, without spin–orbit coupling. The plasma frequency is Drude's, unscreened. All electrons are taken to have one mean free path λ, which isn't calculated. Correlations that make electrons heavier are left out."], "caution": "The crystal's structure or ground state is in some doubt; see the notes after the results.", "structure": {"cell": {"a": 6.467, "b": 8.637, "c": 15.023}, "sites": [["Sc", "8f", 0.25, 0.25, 0.25], ["Sc", "8g", 0.2465, 0, 0], ["Pd", "8i", 0, 0, 0.1683], ["Ga", "8i", 0, 0, 0.3341], ["Ga", "16m", 0, 0.2481, 0.0833]], "relaxed_in": "r²SCAN", "starting_structure": "a calculated one from the Alexandria database"}, "values": {"plasma_frequency_eV": 4.14, "rms_fermi_velocity_1e5_m_per_s": 4.53, "resistivity_times_mean_free_path_1e-16_ohm_m2": 14.2, "lowest_plasma_frequency_eV": 3.18, "highest_plasma_frequency_eV": 5.48, "resistivity_times_mean_free_path_along_best_axis_1e-16_ohm_m2": 8.71, "resistivity_times_mean_free_path_along_worst_axis_1e-16_ohm_m2": 23.8}, "ground_state": {"method": "r²SCAN", "program": "dft", "energy_above_hull_meV_per_atom": 47, "magnetic_order": "none", "kind_of_order_is_decided_in_this_method": false}, "notes_on_the_results": {"notes": ["The plasma frequency is 5.48 eV along a, 3.35 along b and 3.18 along c, with a root mean square of 4.14. On their own k-mesh, these sums have 0.56 states per eV and atom at the Fermi level.", "The resistivity times λ is 8.71 × 10⁻¹⁶ Ω m² along a, 18.4 along b and 23.8 along c, with a harmonic mean of 14.2.", "The remaining notes are on the crystal's structure and ground state.", "The magnetic order is undecided, since the lowest states are too close to rank with confidence."]}, "run_times": {"this_property": ["r²SCAN single point with band energies, 10 runs (12 atoms, 240 k-points): from 10 s (bands at 70 k-points) to 48 s (bands at 1,515 k-points) on 16 vCPUs (AMD EPYC), summing to 4.4 min.", "BoltzTraP2, band interpolation and Boltzmann transport, 5 runs (12 atoms, 7 bands): from 3 s (70 irreducible k-points) to 68 s (3,030 irreducible k-points) on 4 vCPUs (AMD EPYC), summing to 97 s.", "Together these used 77 vCPU-minutes."]}}